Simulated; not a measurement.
{"formula": "HgCrF5", "space_group": "C2/c", "property": "band gap", "method": {"name": "HSE06, without phonons or spin–orbit coupling, but for the values that name the coupling", "program": "dft", "known_error": "In our tests on 44 magnetic insulators of 3d metals, HSE06 missed the measured gap, mostly an edge of absorption, by 0.7 eV on average, and was usually too wide."}, "notes": ["Excitations within a partly filled d shell can absorb light far below this gap.", "That is with the moments along c, and is only an estimate, since a magnet's band edges may be other states in the two methods.", "Coordinates of k are in the reciprocal axes of the conventional cell.", "The remaining notes are on the crystal's structure and ground state.", "r²SCAN+U can choose the wrong magnetic order, or give one to a crystal that really has none."], "values": {"band_gap_eV": 3.91, "gap_type": "indirect", "valence_top_at": "zone-boundary point k = (0.5, 0.5, −0.5)", "conduction_bottom_at": "Γ", "least_direct_gap_eV": 3.95, "least_direct_gap_at": "Γ", "band_gap_with_spin_orbit_eV": 3.91, "sizes_of_the_largest_moments_within_atomic_spheres_μB": {"Cr": 2.41}}, "structure": {"cell": {"a": 8.637, "b": 6.503, "c": 7.605, "beta": 113}, "sites": [["Hg", "4e", 0, 0.468, 0.25], ["Cr", "4a", 0, 0, 0], ["F", "4e", 0, 0.0547, 0.25], ["F", "8f", 0.0517, 0.2847, 0.9939], ["F", "8f", 0.2297, 0.0743, 0.6153]], "relaxed_in": "r²SCAN+U (U = 1 eV on Cr)", "starting_structure": "a calculated one, made by putting other elements into a structure from the Materials Project or the Crystallography Open Database and relaxing it with the learned potential PET-OMat"}, "ground_state": {"method": "r²SCAN+U", "program": "dft", "energy_above_hull_meV_per_atom": 32, "band_gap_eV": 2.31, "band_gap_with_spin_orbit_eV": 2.3, "magnetic_order": "antiferromagnetic"}, "notes_on_the_results": {"notes": ["Spin–orbit coupling doesn't change the gap in r²SCAN+U on this structure, and so is taken not to change HSE06's."]}, "run_times": {"this_property": ["HSE06 single point with band energies (14 atoms, 45 k-points, bands at 6 k-points, spin-polarised): 45 s on 16 vCPUs (Intel Xeon)."]}}